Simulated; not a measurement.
{"fragment": "C2H5", "formula": "C2H5", "face": "NiAl(100)", "about": "Part of a network of reactions for the thermal atomic layer deposition of NiAl on itself. The slab was cut from the crystal at rev-vdW-DF2's lattice (a = 2.881 Å), and is 8.6 Å thick, with its lowest 57% of atoms held and Al outermost. In rev-vdW-DF2 its surface energy is 26% above that of the lowest face that was tried, (110), at chemical potentials midway between those of the film's equilibria with its two neighbouring solids. In rev-vdW-DF2's tests of this slab with Cl, CO and an adatom, a finer k-mesh than the energies' moved an energy of adsorption by up to 0.02 eV (1.4%), a wider cell (where the site was the same) by 0.007 eV (0.4%), and more held layers by 0.03 eV (1.9%), where the percentages are of those energies' mean size.", "method": "Plane-wave PAW DFT. rev-vdW-DF2 made the structures and vibrations, from starts that learned potentials proposed, and r²SCAN+rVV10, optB88-vdW and RPBE are single points on those structures. optB88-vdW is close kin to rev-vdW-DF2, so their agreement shows little, and RPBE has no dispersion, so it binds large fragments too weakly. A star marks what is adsorbed. Each fragment is alone in its cell on a clean face, where a film that grows is crowded and rough. Energies are electronic, with no zero-point energy unless they say so. The slab is Al48Ni36, with its lowest 48 atoms held, in a cell of 1.00 nm² by 25 Å, with a dipole correction. Its k-mesh is 2×2 shifted for structures and 3×3 shifted for energies, which are extrapolated from a Gaussian smearing of 0.2 eV. Each energy had a search for lower electronic states. rev-vdW-DF2's also tested for a magnet, and the other methods have spin only where it found one. Free molecules and solids were relaxed in rev-vdW-DF2 too, in cells and meshes of their own, and each method has one cutoff for them and the slab. Atoms count as bonded within 1.22 times the sum of their covalent radii plus 0.1 Å, and hollows of different stacking aren't told apart. Wavenumbers are with the slab held still, so by the reduced mass the stretch of a bond to one of its atoms is too low, by up to about half where that atom is much the lighter.", "search": "The learned potential PET-MAD relaxed 40 starts, which were made by docking it at random sites. It then tried 16 changes to the lowest. Another learned potential relaxed 96 more starts. DFT relaxed 3 of the proposed structures.", "known_errors": ["Against 9 binding energies of H, O and small molecules on Ru, Rh and Ir, derived from measurements, the mean absolute error was 0.33 eV (29% of the mean size) in rev-vdW-DF2, 0.49 (43%) in r²SCAN+rVV10, 0.33 (29%) in optB88-vdW and 0.29 (25%) in RPBE. In rev-vdW-DF2, all of them were too strong. RPBE's error is mostly that of NH₃ and two alkanes, which it binds too weakly or not at all. In rev-vdW-DF2, 7 differences between them of over 0.2 eV (0.61 on average) were 25% off, and 100% had the right sign. So rev-vdW-DF2 missed our pass mark (0.2 eV and 25%, with differences under 50% off and 85% right in sign). Trends between faces are barely tested. No measured case had a halogen, a precursor or a large ligand, or was on Mo or a compound.", "A random 75 early fragments were searched again, about three times as hard and from another seed. In rev-vdW-DF2 that found a state over 0.1 eV lower (3% of a mean formation energy) in 6 of them, by at most 0.8 eV. The larger ones among them had had about 50 to 65 starts on PET-MAD, where later ones have 112."], "formation_energy_eV": {"reaction": "2 CH4(g) → C2H5* + 1.5 H2(g)", "rev-vdW-DF2": 0.42, "r²SCAN+rVV10": 0.5, "optB88-vdW": 0.35, "RPBE": 1.0, "range": "0.65 eV, 115% of their mean size (0.15 eV without RPBE)", "signs": "agree"}, "in_rev-vdW-DF2": {"bonded": "C to 1 Al", "bonds_to_the_slab_Å": {"C1–Al(s)": [2.01]}, "own_bonds_Å": {"C1–H2": 1.11, "C1–H3": 1.1, "C1–C4": 1.53, "C4–H5": 1.1, "C4–H6": 1.1, "C4–H7": 1.11}, "bader_charge_e": -0.76, "bader_charges_e": {"C1": -0.64, "H2": -0.03, "H3": -0.02, "C4": 0.02, "H5": -0.03, "H6": -0.0, "H7": -0.05}, "work_function_eV": {"clean": 4.22, "with_it": 4.17}, "largest_move_of_a_slab_atom_Å": 0.24, "structure_Å": "C1 0.00 0.00 2.25; H2 -0.35 -1.01 2.53; H3 1.04 0.07 2.62; C4 -0.86 1.06 2.94; H5 -0.49 2.08 2.75; H6 -0.91 0.92 4.03; H7 -1.91 1.03 2.58; Al(s) 0.05 0.05 0.24"}, "run_times": ["a search for a fragment's poses with the learned potential PET-MAD (91 atoms): 305 s on 16 vCPUs (Intel Xeon).", "relaxations with a learned potential, and not DFT (91 atoms): 11 s on one shared H100.", "rev-vdW-DF2 relaxation of a slab, 4 runs (84 to 91 atoms): 53 to 161 s each on 16 vCPUs (AMD EPYC, Intel Xeon).", "rev-vdW-DF2 single point on a slab, with a search for lower electronic states, 3 runs (84 to 91 atoms): 25 to 516 s each on 16 vCPUs (AMD EPYC, Intel Xeon).", "r²SCAN+rVV10 single point on a slab, with a search for lower electronic states, 2 runs (84 to 91 atoms): 200 to 214 s each on 16 vCPUs (AMD EPYC, Intel Xeon).", "optB88-vdW single point on a slab, with a search for lower electronic states, 2 runs (84 to 91 atoms): 37 to 112 s each on 16 vCPUs (AMD EPYC, Intel Xeon).", "RPBE single point on a slab, with a search for lower electronic states, 2 runs (84 to 91 atoms): 36 to 58 s each on 16 vCPUs (AMD EPYC, Intel Xeon).", "rev-vdW-DF2 force constants of an adsorbate by finite differences in the DFT code, 2 runs (91 atoms): 186 to 302 s each on 16 vCPUs (AMD EPYC)."]}